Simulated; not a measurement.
{"material": "VNi₃ on GaP(001)", "family": "metallic compounds on III–V and II–VI semiconductors", "design": {"semiconductor": "GaP", "face": "(001)", "contact": "VNi3"}, "name": "VNi₃ on GaP(001)", "semiconductor": "GaP", "semiconductor_face": "(001)", "contact": "VNi3", "contact_structure": "relaxed from COD 1537762", "contact_space_group": "I4/mmm", "spin": "none, so any magnetic order is left out", "terminating_element": null, "segregated_element": null, "method": "Periodic cells of alternating semiconductor and contact, each with two interfaces and its own orientation of the contact, which takes the strain. The learned potential PET-MAD chose each cell's endings and arrangement. Our DFT code then relaxed all but the semiconductor's middle in r²SCAN (PAW, 480 eV). A barrier joins r²SCAN's Fermi level to the bulk's HSE06 band edges through the electrostatic potential in that middle, with spin–orbit coupling in the valence edge. It and the interface energy are means of the cell's two interfaces. The interface energy is against the bulk semiconductor and the strained contact, whose strain energy is the learned potential's, at the chemical potentials given, which are in the middle of any range that is left free, and against the pure element for any added atoms. That with no reservoir has each cell at the potentials that favour it least, of those that the two crystals allow. A relaxation has settled once its forces are under 0.12 eV/Å and the next step promises under 0.03 eV, or once they are under 0.35 eV/Å and two steps have gained under 0.03 eV.", "check_against_measurements": {"summary": "This method failed its comparison with measurements on such contacts. Against 47 published barriers of cleanly laid contacts on III–V crystals, nearly all pure metals and two on an antimony-covered face, it was 0.30 eV off (root mean square), and 0.19 eV too low on average. The difference between two contacts on one crystal was 0.22 eV off, which is worse than the 0.17 eV of predicting none, though the difference between two semiconductors under one metal did beat that. These compounds, the ordered alloys and interface energies are unchecked. So these values are this method's, and aren't known to be a real contact's.", "properties": {}}, "notes": ["every interface is clean and at 0 K; the search lets the outer 3 to 4 Å of each crystal mix, which for a reactive metal can take up most or all of the contact, as that may be only 11 Å thick", "the search is short and can miss the lowest arrangement, and the barriers have no image lowering or band bending", "the k-mesh is shifted to leave out the zone's centre, so states at a band's very edge aren't sampled; a negative barrier means that the Fermi level lies in the band, and its size is rough", "VASP supplied the band edges' small steps from the k-mesh to the true extrema, and the spin–orbit shift"], "caution": "Some of these results are doubtful; see the notes after them.", "electron_barrier_eV": 1.28, "hole_barrier_eV": 0.96, "hse06_band_gap_eV": 2.23, "interface_energy_J_per_m2": 0.8, "interface_energy_with_no_reservoir_J_per_m2": 1.14, "values_are": "means over the cells", "cells_without_a_result": 0, "barrier_standard_error_eV": 0.14, "barrier_standard_error_is": "from the 0.14 eV by which such a contact's cells usually scatter", "chemical_potentials_against_the_elements_eV": {"Ga": -0.53, "P": -0.53, "V": -0.45, "Ni": -0.15}, "cells": [{"contact_face": "(001)", "contact_strains_percent": [-1.2, -1.2], "area_angstrom2": 59.4, "formula": "Ga32Ni66P36V21", "electron_barrier_eV": 1.28, "hole_barrier_eV": 0.96, "interface_energy_J_per_m2": 0.8, "depth_of_the_deepest_atom_whose_bonding_differs_from_the_bulks_angstrom": 5.5, "k_mesh": [4, 4, 1], "largest_force_eV_per_angstrom": 0.079, "relaxation_settled": true, "thickest_mixed_layer_angstrom": 2.5, "contact_atoms": 87, "contact_atoms_over_3.6_angstrom_from_the_semiconductors": 47, "structure_from_the_learned_potential": {"lattice_angstrom": [[7.707, 0.0, 0.0], [0.0, 7.707, 0.0], [0.578, -3.208, 38.277]], "species": ["V", "V", "Ni", "Ni", "V", "V", "Ni", "Ni", "V", "Ni", "P", "P", "Ni", "Ni", "Ni", "P", "Ni", "Ni", "P", "Ni", "Ni", "Ni", "Ga", "Ni", "Ga", "Ga", "Ga", "P", "P", "P", "P", "Ga", "Ga", "Ga", "Ga", "P", "P", "P", "P", "Ga", "Ga", "Ga", "Ga", "P", "P", "P", "P", "Ga", "Ga", "Ga", "Ga", "P", "P", "P", "P", "Ga", "Ga", "Ga", "Ga", "P", "P", "P", "P", "Ga", "Ga", "Ga", "Ga", "P", "P", "P", "P", "Ga", "Ga", "Ga", "Ga", "P", "P", "P", "P", "Ga", "Ga", "Ga", "Ga", "Ni", "Ni", "P", "Ni", "Ni", "V", "P", "Ni", "Ni", "Ni", "P", "P", "Ni", "V", "Ni", "V", "Ni", "V", "Ni", "V", "Ni", "V", "Ni", "Ni", "Ni", "Ni", "Ni", "Ni", "Ni", "Ni", "Ni", "Ni", "Ni", "Ni", "Ni", "Ni", "Ni", "V", "V", "V", "V", "V", "Ni", "Ni", "Ni", "Ni", "Ni", "Ni", "Ni", "Ni", "Ni", "Ni", "Ni", "Ni", "Ni", "Ni", "Ni", "V", "V", "V", "V", "V", "Ni", "Ni", "Ni", "Ni", "Ni", "Ni", "Ni", "Ni", "Ni", "Ni"], "cartesian_positions_angstrom": [[0.371, 6.063, -13.155], [3.599, 7.63, -13.056], [5.866, 6.95, -13.096], [7.226, 3.837, -13.142], [5.018, 4.722, -13.113], [6.588, 1.534, -13.033], [2.717, 5.364, -12.99], [4.273, 2.274, -12.952], [1.772, 3.039, -12.792], [1.338, 0.688, -12.554], [3.536, 3.854, -11.438], [7.379, 7.64, -11.283], [5.695, 3.278, -11.202], [5.267, 0.572, -11.135], [-0.022, 1.968, -10.632], [0.118, 4.135, -11.091], [6.402, 5.72, -11.089], [1.351, 6.183, -10.984], [2.926, 7.798, -10.876], [3.942, 5.861, -10.746], [3.582, 2.037, -10.326], [1.886, 3.818, -9.937], [5.802, 1.929, -9.017], [3.886, -0.022, -8.887], [1.605, 1.71, -8.906], [5.513, 5.729, -8.896], [2.283, 5.813, -8.738], [5.808, 0.002, -7.542], [1.947, 3.782, -7.534], [1.932, 7.684, -7.394], [5.773, 3.819, -7.537], [3.876, 3.835, -6.152], [3.922, 0.017, -6.092], [-0.007, 3.869, -6.18], [-0.036, -0.012, -6.078], [3.854, 5.781, -4.769], [3.854, 1.927, -4.769], [0.0, 5.781, -4.769], [0.0, 1.927, -4.769], [5.781, 1.927, -3.406], [5.781, 5.781, -3.406], [1.927, 1.927, -3.406], [1.927, 5.781, -3.406], [5.781, 3.854, -2.044], [5.781, 0.0, -2.044], [1.927, 3.854, -2.044], [1.927, 0.0, -2.044], [0.0, 0.0, -0.681], [0.0, 3.854, -0.681], [3.854, 0.0, -0.681], [3.854, 3.854, -0.681], [0.0, 1.927, 0.681], [0.0, 5.781, 0.681], [3.854, 1.927, 0.681], [3.854, 5.781, 0.681], [1.927, 5.781, 2.044], [1.927, 1.927, 2.044], [5.781, 5.781, 2.044], [5.781, 1.927, 2.044], [1.927, 0.0, 3.406], [1.927, 3.854, 3.406], [5.781, 0.0, 3.406], [5.781, 3.854, 3.406], [3.854, 3.854, 4.769], [3.854, 0.0, 4.769], [7.708, 3.854, 4.769], [7.708, 0.0, 4.769], [3.842, 5.78, 6.171], [3.877, 1.923, 6.117], [7.691, 5.784, 6.108], [7.707, 1.925, 6.136], [1.96, 1.873, 7.454], [1.864, 5.831, 7.499], [5.777, 1.928, 7.51], [5.813, 5.794, 7.513], [1.879, 3.818, 8.787], [5.811, 0.009, 8.871], [5.849, 3.855, 8.894], [1.89, 0.027, 8.912], [3.775, 4.256, 10.021], [3.888, 7.449, 10.188], [0.131, 3.421, 10.33], [7.66, 0.282, 10.354], [5.634, 3.722, 11.327], [3.987, 5.763, 11.881], [1.886, 5.456, 11.907], [7.354, 1.9, 12.178], [3.59, 0.432, 12.417], [2.932, 3.316, 12.441], [5.057, 1.988, 12.476], [0.735, 7.143, 12.511], [0.134, 4.384, 12.528], [6.01, 7.53, 12.562], [5.875, 5.345, 12.798], [1.683, 1.385, 12.822], [4.181, 4.57, 14.289], [1.834, 5.239, 14.313], [0.981, 2.913, 14.333], [6.387, 3.588, 14.393], [7.19, 6.029, 14.406], [3.376, 2.218, 14.438], [2.415, 7.584, 14.459], [4.71, 6.825, 14.465], [5.629, 1.355, 14.498], [0.115, 0.608, 14.565], [0.964, 6.765, 16.236], [5.608, 5.235, 16.207], [2.532, 3.725, 16.189], [7.139, 2.179, 16.261], [4.038, 0.615, 16.26], [6.34, 7.531, 16.262], [3.276, 6.013, 16.21], [0.216, 4.457, 16.17], [4.84, 2.952, 16.239], [1.732, 1.416, 16.253], [0.191, 0.616, 18.037], [4.816, 6.776, 18.04], [1.741, 5.239, 18.032], [6.377, 3.712, 18.048], [3.285, 2.176, 18.04], [0.985, 2.944, 18.031], [5.584, 1.394, 18.052], [2.499, 7.56, 18.036], [7.137, 5.993, 18.037], [4.059, 4.476, 18.028], [1.739, 1.39, 19.841], [6.359, 7.554, 19.841], [3.278, 6.014, 19.837], [0.208, 4.473, 19.851], [4.821, 2.938, 19.851], [7.139, 2.159, 19.848], [4.045, 0.62, 19.84], [0.968, 6.784, 19.838], [5.592, 5.248, 19.849], [2.516, 3.704, 19.849], [0.991, 2.926, 21.65], [5.577, 1.382, 21.634], [2.51, 7.543, 21.653], [7.141, 6.025, 21.643], [4.043, 4.495, 21.662], [1.756, 5.246, 21.66], [6.376, 3.722, 21.625], [3.275, 2.152, 21.659], [0.199, 0.601, 21.647], [4.792, 6.787, 21.664], [2.515, 3.704, 23.499], [7.123, 2.174, 23.378], [4.031, 0.604, 23.488], [0.981, 6.766, 23.485], [5.608, 5.267, 23.444], [0.233, 4.491, 23.436], [4.823, 2.941, 23.41], [1.754, 1.353, 23.468], [6.336, 7.552, 23.436], [3.254, 6.017, 23.579]]}, "structure_relaxed_in_r2scan": {"lattice_angstrom": [[7.707, 0.0, 0.0], [0.0, 7.707, 0.0], [0.575, -3.229, 38.3]], "species": ["V", "V", "Ni", "Ni", "V", "V", "Ni", "Ni", "V", "Ni", "P", "P", "Ni", "Ni", "Ni", "P", "Ni", "Ni", "P", "Ni", "Ni", "Ni", "Ga", "Ni", "Ga", "Ga", "Ga", "P", "P", "P", "P", "Ga", "Ga", "Ga", "Ga", "P", "P", "P", "P", "Ga", "Ga", "Ga", "Ga", "P", "P", "P", "P", "Ga", "Ga", "Ga", "Ga", "P", "P", "P", "P", "Ga", "Ga", "Ga", "Ga", "P", "P", "P", "P", "Ga", "Ga", "Ga", "Ga", "P", "P", "P", "P", "Ga", "Ga", "Ga", "Ga", "P", "P", "P", "P", "Ga", "Ga", "Ga", "Ga", "Ni", "Ni", "P", "Ni", "Ni", "V", "P", "Ni", "Ni", "Ni", "P", "P", "Ni", "V", "Ni", "V", "Ni", "V", "Ni", "V", "Ni", "V", "Ni", "Ni", "Ni", "Ni", "Ni", "Ni", "Ni", "Ni", "Ni", "Ni", "Ni", "Ni", "Ni", "Ni", "Ni", "V", "V", "V", "V", "V", "Ni", "Ni", "Ni", "Ni", "Ni", "Ni", "Ni", "Ni", "Ni", "Ni", "Ni", "Ni", "Ni", "Ni", "Ni", "V", "V", "V", "V", "V", "Ni", "Ni", "Ni", "Ni", "Ni", "Ni", "Ni", "Ni", "Ni", "Ni"], "cartesian_positions_angstrom": [[0.376, 6.104, -13.185], [3.605, 7.659, -13.065], [5.859, 6.965, -13.121], [7.209, 3.89, -13.087], [4.993, 4.732, -13.144], [6.608, 1.56, -13.05], [2.701, 5.362, -12.977], [4.279, 2.29, -12.981], [1.746, 3.024, -12.768], [1.354, 0.673, -12.559], [3.533, 3.83, -11.445], [7.424, 7.671, -11.223], [5.684, 3.292, -11.215], [5.318, 0.586, -11.178], [-0.044, 1.985, -10.582], [0.107, 4.138, -11.051], [6.402, 5.75, -11.114], [1.342, 6.166, -10.982], [2.908, 7.79, -10.907], [3.944, 5.847, -10.78], [3.596, 2.018, -10.334], [1.896, 3.796, -9.944], [5.746, 1.944, -9.027], [3.948, -0.042, -8.941], [1.651, 1.695, -8.905], [5.517, 5.749, -8.902], [2.372, 5.798, -8.746], [5.816, 0.024, -7.548], [1.949, 3.78, -7.542], [1.902, 7.654, -7.41], [5.77, 3.832, -7.546], [3.878, 3.836, -6.157], [3.907, 0.015, -6.112], [-0.006, 3.87, -6.186], [-0.039, -0.012, -6.084], [3.854, 5.781, -4.769], [3.854, 1.927, -4.769], [0.0, 5.781, -4.769], [0.0, 1.927, -4.769], [5.781, 1.927, -3.406], [5.781, 5.781, -3.406], [1.927, 1.927, -3.406], [1.927, 5.781, -3.406], [5.781, 3.854, -2.044], [5.781, 0.0, -2.044], [1.927, 3.854, -2.044], [1.927, 0.0, -2.044], [0.0, 0.0, -0.681], [0.0, 3.854, -0.681], [3.854, 0.0, -0.681], [3.854, 3.854, -0.681], [0.0, 1.927, 0.681], [0.0, 5.781, 0.681], [3.854, 1.927, 0.681], [3.854, 5.781, 0.681], [1.927, 5.781, 2.044], [1.927, 1.927, 2.044], [5.781, 5.781, 2.044], [5.781, 1.927, 2.044], [1.927, 0.0, 3.406], [1.927, 3.854, 3.406], [5.781, 0.0, 3.406], [5.781, 3.854, 3.406], [3.854, 3.854, 4.769], [3.854, 0.0, 4.769], [7.708, 3.854, 4.769], [7.708, 0.0, 4.769], [3.847, 5.783, 6.175], [3.879, 1.921, 6.118], [7.699, 5.785, 6.114], [7.708, 1.924, 6.131], [1.957, 1.869, 7.451], [1.87, 5.822, 7.519], [5.781, 1.93, 7.512], [5.818, 5.807, 7.52], [1.882, 3.792, 8.804], [5.803, 0.019, 8.888], [5.859, 3.862, 8.877], [1.868, 0.032, 8.92], [3.81, 4.298, 9.98], [3.864, 7.47, 10.193], [0.13, 3.392, 10.33], [7.649, 0.275, 10.388], [5.64, 3.703, 11.299], [3.987, 5.756, 11.846], [1.891, 5.451, 11.887], [7.316, 1.904, 12.24], [3.568, 0.418, 12.423], [2.91, 3.311, 12.419], [5.012, 1.986, 12.429], [0.729, 7.126, 12.526], [0.139, 4.364, 12.506], [5.995, 7.525, 12.565], [5.882, 5.339, 12.765], [1.67, 1.386, 12.848], [4.168, 4.579, 14.295], [1.84, 5.241, 14.307], [0.983, 2.922, 14.341], [6.394, 3.624, 14.417], [7.167, 6.031, 14.404], [3.381, 2.221, 14.445], [2.423, 7.583, 14.463], [4.717, 6.819, 14.468], [5.634, 1.384, 14.42], [0.116, 0.604, 14.586], [0.958, 6.762, 16.241], [5.608, 5.236, 16.226], [2.535, 3.725, 16.207], [7.127, 2.174, 16.256], [4.05, 0.615, 16.262], [6.341, 7.544, 16.253], [3.276, 6.012, 16.224], [0.214, 4.458, 16.181], [4.843, 2.95, 16.24], [1.735, 1.414, 16.26], [0.189, 0.615, 18.038], [4.818, 6.776, 18.047], [1.736, 5.242, 18.038], [6.38, 3.711, 18.051], [3.287, 2.175, 18.041], [0.985, 2.944, 18.039], [5.587, 1.395, 18.07], [2.506, 7.559, 18.042], [7.134, 5.999, 18.051], [4.054, 4.474, 18.037], [1.742, 1.391, 19.843], [6.359, 7.554, 19.849], [3.278, 6.015, 19.846], [0.208, 4.477, 19.862], [4.822, 2.939, 19.859], [7.142, 2.163, 19.857], [4.044, 0.621, 19.849], [0.971, 6.786, 19.847], [5.592, 5.248, 19.856], [2.516, 3.706, 19.855], [0.993, 2.928, 21.668], [5.582, 1.379, 21.648], [2.509, 7.541, 21.665], [7.142, 6.03, 21.655], [4.043, 4.494, 21.672], [1.755, 5.248, 21.667], [6.373, 3.72, 21.633], [3.274, 2.154, 21.659], [0.205, 0.61, 21.641], [4.799, 6.789, 21.666], [2.524, 3.7, 23.514], [7.129, 2.171, 23.4], [4.024, 0.6, 23.488], [0.981, 6.783, 23.498], [5.613, 5.272, 23.446], [0.238, 4.499, 23.444], [4.819, 2.937, 23.412], [1.757, 1.351, 23.493], [6.343, 7.556, 23.451], [3.249, 6.016, 23.574]]}}], "notes_on_the_results": {"notes": ["in cell 1 the two interfaces together are rich in the semiconductor's anions, as the search could choose among a face's endings and add atoms; a real contact with fewer to draw on could have another barrier", "in its cell the two crystals have mixed, so the interface isn't abrupt: the barrier there is that of the mixed layer found, and not of the contact's own crystal and face, and the interface energy includes the heat of that reaction, as far as this thin cell and short search let it go", "the search could add or remove atoms at the chemical potentials given, as if from a reservoir, and the interface energy includes what that gained; had the two crystals been their only source, with pure elements left over, the same cells would give 1.14 J/m², or less if those elements reacted in turn"]}, "run_times": ["structure search with the learned potential PET-MAD (155 atoms): 766 s on 16 vCPUs (AMD EPYC).", "r²SCAN relaxation in our DFT code (155 atoms): 249 s on 16 vCPUs (Intel Xeon).", "r²SCAN single point in our DFT code (155 atoms): 1,382 s on 16 vCPUs (AMD EPYC)."]}